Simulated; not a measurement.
{"formula": "Mg3Ag5Sn", "space_group": "P6_3/mcm", "property": "Mössbauer parameters", "of": {"nucleus": "119Sn"}, "method": {"name": "r²SCAN", "program": "dft", "known_error": "In our tests its isomer shifts missed 27 measured ones by 0.12 mm/s on average, and its splittings were typically a quarter off, and too large for tin(II)."}, "notes": ["The parameters are for atoms at rest. Velocities are for the γ ray of 23.87 keV.", "The isomer shift is against CaSnO₃ or SnO₂, from the density at the nucleus by a straight line that is fitted to the measured shifts of 27 sites. How well it ranks similar crystals hasn't been tested.", "Spin–orbit coupling is left out, which can move the gradients at and beside Sn. In our tests it moved some heavy elements' by next to nothing, and Bi's in Bi₂Se₃ by over half."], "caution": "Some of these results are doubtful; see the notes after them.", "structure": {"cell": {"a": 8.19, "c": 5.789}, "sites": [["Mg", "6g", 0.3539, 0, 0.25], ["Ag", "4d", "1/3", "2/3", 0], ["Ag", "6g", 0.6754, 0, 0.25], ["Sn", "2b", 0, 0, 0]], "relaxed_in": "r²SCAN", "starting_structure": "a calculated one from the Alexandria database"}, "values": {"sites": {"Sn": {"isomer_shift_mm_per_s": 2.22, "quadrupole_splitting_mm_per_s": null}}}, "ground_state": {"method": "r²SCAN", "program": "dft", "energy_above_hull_meV_per_atom": 77, "magnetic_order": "none"}, "notes_on_the_results": {"notes": ["At Sn the quadrupole splitting comes out as 0.26 mm/s in size. That isn't given as a value, since a coarser mesh of k-points changes it by 0.19 mm/s."]}, "run_times": {"this_property": ["r²SCAN single point with electric field gradients (18 atoms, 704 k-points): 26 s on 16 vCPUs (Intel Xeon).", "r²SCAN single point with electric field gradients (18 atoms, 324 k-points): 54 s on 4 vCPUs (Intel Xeon).", "Together these used 11 vCPU-minutes."]}}